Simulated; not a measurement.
{"formula": "LiAg3Ru2O6", "space_group": "C2/m", "property": "Bader charges", "method": {"name": "r²SCAN, with Bader's analysis of the density", "program": "our DFT code", "known_error": "In our tests on over 100 crystals, our DFT code's and VASP's mean charges of an element differed by 0.01 e in the median, and by about 0.3 e at most, in perchlorates, where our DFT code's match a calculation with all the electrons."}, "notes": ["A Bader charge is not an oxidation state: in a salt it's usually smaller, and in an alloy it also counts how the atoms share the space.", "Our own script averages the atoms' charges, and gives any maximum of the density on a bond between two like atoms of a non-metal or metalloid to those atoms.", "Electrons between the atoms, as in an electride, count as an atom's unless the density has a maximum there.", "The remaining notes are on the crystal's structure and ground state.", "Without a U, r²SCAN can turn an insulating oxide or halide with moments into a metal.", "r²SCAN can give a metal moments that are too large, or that the real one lacks, and can choose the wrong order."], "caution": "The crystal's structure or ground state is in some doubt; see the notes after the results.", "structure": {"cell": {"a": 5.174, "b": 8.957, "c": 6.569, "beta": 105.13}, "sites": [["Li", "2a", 0, 0, 0], ["Ag", "2d", 0, 0.5, 0.5], ["Ag", "4h", 0, 0.1682, 0.5], ["Ru", "4g", 0, 0.3331, 0], ["O", "4i", 0.4059, 0, 0.1684], ["O", "8j", 0.1187, 0.1742, 0.8318]], "relaxed_in": "r²SCAN", "starting_structure": "a measured one from the Crystallography Open Database"}, "values": {"mean_charges_e": {"Li": 0.9, "Ag": 0.52, "Ru": 1.86, "O": -1.03}, "mean_basin_volumes_Å3": {"Li": 2.9, "Ag": 18.0, "Ru": 10.5, "O": 11.5}}, "ground_state": {"method": "r²SCAN", "program": "our DFT code", "energy_above_hull_meV_per_atom": 0, "magnetic_order": "ferromagnetic", "kind_of_order_is_decided_in_this_method": false}, "notes_on_the_results": {"notes": ["The remaining notes are on the crystal's structure and ground state.", "The magnetic order is undecided, since the lowest states are too close to rank with confidence.", "The ground state leaves out spin–orbit coupling, which is strong on Ru, and can change or remove the moments, and with them the order and any gap."]}, "run_times": {"this_property": ["Our DFT code, r²SCAN single point with Bader charges (12 atoms, 720 k-points, spin-polarised): 51 s on 16 vCPUs (AMD EPYC)."]}}